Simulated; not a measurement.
{"formula": "Zn(NH3)2Cl2", "space_group": "Ima2", "property": "spin–orbit splittings at the band edges", "method": {"name": "r²SCAN with spin–orbit coupling", "program": "dft", "known_error": "In our tests on 11 semiconductors with no atom heavier than tellurium, r²SCAN's split-off energies were typically 5% under the measured ones (in Carrier and Wei, arXiv:cond-mat/0403409), while its gaps are usually too narrow, and its spin splittings have had only one test against measurement (Sakano et al., arXiv:1205.3005)."}, "notes": ["The bands, and so the gap, were made self-consistent with spin–orbit coupling, with no atom moved.", "The remaining notes are on the crystal's structure and ground state.", "In a crystal of molecules, the gap in r²SCAN+rVV10 was typically 35 to 45% narrower than by G₀W₀ in our tests."], "structure": {"cell": {"a": 7.64, "b": 8.354, "c": 7.896}, "sites": [["Zn", "4b", 0.25, 0.1397, 0], ["N", "8c", 0.03, 0.2306, 0.4841], ["H", "8c", -0.0113, 0.1802, 0.5945], ["H", "8c", 0.0499, 0.1388, 0.4008], ["H", "8c", 0.0715, 0.7031, 0.4379], ["Cl", "4b", 0.25, 0.5174, 0.2609], ["Cl", "4b", 0.25, 0.5243, 0.7258]], "relaxed_in": "r²SCAN+rVV10", "starting_structure": "a guess, made by putting other elements into another crystal's structure, and relaxing or resizing it with learned potentials"}, "values": {"r²SCAN_gap_without_the_coupling_eV": 4.96, "r²SCAN_gap_with_the_coupling_eV": 4.96, "valence_top_at": "Γ", "conduction_bottom_at": "Γ", "valence_spin_splitting_meV": 0, "valence_spin_splitting_coefficient_α_eV_Å": "under 0.05", "conduction_spin_splitting_meV": 0, "conduction_spin_splitting_coefficient_α_eV_Å": "under 0.05"}, "ground_state": {"method": "r²SCAN+rVV10", "program": "dft", "energy_above_hull_meV_per_atom": 0, "magnetic_order": "none"}, "notes_on_the_results": {"notes": ["Without the coupling, neither edge is a threefold level that lies clear of the other bands, so no split-off energy is given.", "Spins at the valence edge: the band's two branches lie within 1 meV of each other. Near Γ they have no splitting that is linear in k, or one with a coefficient under 0.05 eV Å. The fit gives about 0.024, which is too small to be resolved here.", "Spins at the conduction edge: the band's two branches lie within 1 meV of each other. Near Γ they have no splitting that is linear in k, or one with a coefficient under 0.05 eV Å."]}, "run_times": {"this_property": ["r²SCAN single point (22 atoms, 45 k-points): 13 s on 4 vCPUs (Intel Xeon).", "r²SCAN single point (22 atoms, 192 k-points): 9 s on 16 vCPUs (Intel Xeon).", "r²SCAN single point with band energies (22 atoms, 45 k-points, bands at 51 k-points): 12 s on 16 vCPUs (Intel Xeon).", "r²SCAN single point with band energies (22 atoms, 45 k-points, bands at 4 k-points): 20 s on 4 vCPUs (Intel Xeon).", "r²SCAN+SOC single point with band energies (22 atoms, 45 k-points, with a search for the band edges over many further k-points): 54 s on 16 vCPUs (Intel Xeon).", "Together these used 22 vCPU-minutes."]}}